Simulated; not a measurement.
{"formula": "AlSiP", "space_group": "P3m1", "property": "refractive index and optical absorption", "method": {"name": "r²SCAN by independent particles, moved to HSE06's gap, without excitons, local fields, phonons or spin–orbit coupling", "program": "dft", "known_error": "In our tests on 54 crystals with direct gaps over 1.2 eV, it missed the refractive index measured below the gap by 3% on average, while Abbe numbers were about a quarter too high, and absorption near the edge was often only half the measured."}, "notes": ["The onsets share the error of HSE06's gap. In our tests on 150 semiconductors to which it gave 1 to 4 eV, HSE06 missed the measured gap by 0.3 eV on average, and was up to about 1 eV too narrow in ionic ones.", "Coordinates of k are in the reciprocal axes of the conventional cell.", "The remaining notes are on the crystal's structure and ground state.", "The gap in r²SCAN is typically 20 to 30% too narrow, by our tests."], "values": {"refractive_index_at_long_wavelengths": 2.94, "electronic_permittivity": 8.65, "refractive_index_at_589_nm": 3.22, "refractive_index_at_589_nm_by_polarisation": {"across c": 3.22, "along c": 3.23}, "birefringence_at_long_wavelengths": 0.024, "birefringence_at_589_nm": 0.006, "abbe_number": null, "onset_of_direct_absorption_at_1_per_μm_eV": 2.69, "onset_above_band_gap_eV": 1.05, "onset_of_direct_absorption_at_10_per_μm_eV": 3.21, "direct_absorption_at_589_nm_per_μm": 0, "efficiency_of_an_ideal_solar_cell_0.5_μm_thick_by_direct_absorption_percent": 4.8}, "structure": {"cell": {"a": 3.865, "c": 9.527}, "sites": [["Al", "1a", 0, 0, 0], ["Al", "1b", "1/3", "2/3", 0.3331], ["Si", "1a", 0, 0, 0.7401], ["Si", "1c", "2/3", "1/3", 0.6586], ["P", "1b", "1/3", "2/3", 0.0863], ["P", "1c", "2/3", "1/3", 0.4181]], "relaxed_in": "r²SCAN", "starting_structure": "a calculated one from the Alexandria database"}, "ground_state": {"method": "r²SCAN", "program": "dft", "energy_above_hull_meV_per_atom": 58, "magnetic_order": "none"}, "notes_on_the_results": {"notes": ["Every transition is moved up by 0.38 eV, which makes the least direct gap 2.65 eV, as in HSE06. The band gap in HSE06 is 1.65 eV, and without phonons nothing is absorbed between the two.", "The transition across r²SCAN's least direct gap, at a point near k = (0, 0.36, 0.27), is weak: its Kane energy 2|p|²/m is 0.34 eV, as a mean over polarisations (0.48 across c and 0.06 along c). The first transition at that point whose mean Kane energy is 1 eV or more lies 1.08 eV higher.", "Some polarisation reaches 1 per μm at 2.68 eV, and at 2.95 eV all of them do, a spread of 0.27 eV. By axis, it is first reached at 2.68 eV across c and 2.95 eV along c.", "Up to 10 eV, the mean ε₂, smoothed, has a peak of 28 at 4.9 eV.", "The mean index rises by 0.2729 from 656 to 486 nm, for an Abbe number of 8.1, which doesn't count, since the crystal absorbs at or near those wavelengths.", "Sunlight (AM1.5G) offers 24.2 mA/cm² above the band gap of 1.65 eV, of which a film 500 nm thick on a mirror, with no reflection at its front, absorbs 4.0 by direct transitions. With only the radiative loss of a perfect absorber with that gap, a film's efficiency would be 4.8%. With so indirect a gap a real film also absorbs with a phonon's help, as silicon does, and could be far more efficient."]}, "run_times": {"this_property": ["HSE06 single point with band energies (6 atoms, 144 k-points, bands at 3 k-points): 15 s on 16 vCPUs (AMD EPYC).", "r²SCAN single point with independent-particle optics, 2 runs (6 atoms, 144 k-points): 6 s (1 k-point for the optics, 11 empty bands) and 21 s (25 empty bands) on 4 vCPUs (AMD EPYC).", "Together these used 5.8 vCPU-minutes."]}}